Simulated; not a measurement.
{"formula": "Pb8Fe3F24", "space_group": "P-1", "property": "magnetic ordering temperature, exchange couplings and magnons", "method": {"name": "r²SCAN+U (U = 2.5 eV on Fe) fit to collinear orders' energies, with a classical Monte Carlo", "program": "The DFT code and UppASD 6.0.2", "known_error": "On oxides and fluorides with a U it was mostly too low, and came within a quarter of the measured ordering temperature for 7 of 9 in our first test but only 1 of 11 in a second, where it gave 0.1 to 2 times the measured one, and it was far too high for a ferromagnetic iodide."}, "notes": ["These values belong to the calculated collinear order, which may well not be the real one, and another order would have others.", "The couplings are from the energies of collinear orders, with the relaxed crystal held. 16 runs were made, in cells of up to 70 atoms. The k-meshes have 18 to 45 points.", "The model leaves out anisotropy, which can hold a collinear order against a small gain.", "The Curie–Weiss temperature is much rougher than an ordering temperature, and can have the wrong sign where couplings compete.", "A coupling's neighbours are the number of such pairs that an atom of its first site has, on average.", "With a U the couplings and magnons may still be too strong. Classical spins order too low, which can hide that in the temperature.", "An element's sites are numbered as they come in the structure.", "The values leave out spin–orbit coupling.", "The remaining notes are on the crystal's structure and ground state.", "In our tests on five chlorides and bromides, the gap in r²SCAN with a U was up to 1.5 eV too narrow. We have tested no fluoride, whose gap may be several eV too narrow.", "r²SCAN+U can choose the wrong magnetic order, or give one to a crystal that really has none."], "caution": "Some of these results are doubtful; see the notes after them.", "values": {"curie_temperature_K": null, "mean_field_temperature_K": null, "curie_weiss_temperature_K": -93, "model_keeps_the_order": false, "magnon_bandwidth_meV": null, "mean_spins_with_what_they_induce_μB": {"Fe1": 4.0, "Fe2": 5.0}, "chief_couplings": [{"pair": "Fe1–Fe2", "distance_Å": 3.94, "neighbours": 2, "spins": "opposed", "J_meV": -10.5}, {"pair": "Fe1–Fe2", "distance_Å": 3.94, "neighbours": 2, "spins": "opposed", "J_meV": -9.2}, {"pair": "Fe2–Fe2", "distance_Å": 4.54, "neighbours": 1, "spins": "parallel", "J_meV": -0.09}, {"pair": "Fe2–Fe2", "distance_Å": 5.53, "neighbours": 1, "spins": "parallel", "J_meV": -0.11}, {"pair": "Fe2–Fe2", "distance_Å": 7.17, "neighbours": 1, "spins": "parallel", "J_meV": -0.17}]}, "structure": {"cell": {"a": 5.61, "b": 9.4, "c": 10.405, "alpha": 74.82, "beta": 74.87, "gamma": 89.54}, "sites": [["Pb", "2i", 0.0882, 0.4359, 0.827], ["Pb", "2i", 0.1767, 0.8983, 0.6444], ["Pb", "2i", 0.2677, 0.3596, 0.4481], ["Pb", "2i", 0.3557, 0.829, 0.2608], ["Fe", "1a", 0, 0, 0], ["Fe", "2i", 0.4534, 0.2516, 0.0927], ["F", "2i", 0.0215, 0.875, 0.4498], ["F", "2i", 0.0367, 0.1402, 0.8165], ["F", "2i", 0.078, 0.6152, 0.3687], ["F", "2i", 0.109, 0.6423, 0.6422], ["F", "2i", 0.1709, 0.3695, 0.0852], ["F", "2i", 0.2677, 0.8751, 0.8991], ["F", "2i", 0.3009, 0.1076, 0.0285], ["F", "2i", 0.2925, 0.1374, 0.2821], ["F", "2i", 0.3984, 0.6241, 0.8247], ["F", "2i", 0.3833, 0.6573, 0.1], ["F", "2i", 0.4271, 0.391, 0.6428], ["F", "2i", 0.4851, 0.1325, 0.5437]], "relaxed_in": "r²SCAN+U (U = 2.5 eV on Fe)", "starting_structure": "a measured one from the Crystallography Open Database"}, "ground_state": {"method": "r²SCAN+U", "program": "dft", "energy_above_hull_meV_per_atom": 0, "magnetic_order": "ferrimagnetic", "kind_of_order_is_decided_in_this_method": false}, "notes_on_the_results": {"notes": ["They are fitted to E = −Σ J e·e over pairs of unit vectors, so a positive J favours parallel spins. There are 8 couplings, out to 8.7 Å, which take in those of longer bonds. Of the couplings, 3 are too small to tell from none, and taken as none. The fit has no separate term for 5 bonds within that reach, the shortest at 7.26 Å, so their couplings are either missing or taken in by others. The fit misses the energies by 0.03 meV per spin, where those energies span 26 meV per spin.", "All of one atom's couplings add up to: Fe1 +39.4, Fe2 +19.3 meV. In such a sum each counts as positive where it favours this order. In the model, parallel spins lie 26 meV per spin above this order, with the structure held.", "Cooled in UppASD, the model ends in a spiral or canted state, 0.17 meV per spin below this order. That gain is 1.3% of the cooled state's energy. In that state the Fe2–Fe2 pairs at 4.54 Å that are parallel in this order have a mean cosine of −1.00, and the Fe2–Fe2 pairs at 7.17 Å that are parallel in this order have a mean cosine of −1.00.", "In a classical Monte Carlo (UppASD) the cooled state orders at 12 K, against 108 K in mean field. Since that state isn't the collinear order that was calculated, neither of its temperatures is given as a value. In one direction its order has next to no stiffness, since its layers or chains are hardly coupled or since couplings cancel, and a lone layer or chain of such spins never quite orders. So the Monte Carlo's figure is only an estimate: the temperature at which the order spreads across the finite sample that was simulated, or across one of its layers. Whether and where the real crystal orders would depend on its anisotropy and on quantum fluctuations, which are left out. In a ferrimagnet the Curie–Weiss temperature describes only the susceptibility far above the transition, and says little about the transition itself.", "With the same couplings, quantum spins that all had one S would have mean-field and Curie–Weiss temperatures (S + 1)/S times as large as these classical ones. But the model's moments differ in size, and if the real spins do too, no such factor holds.", "The remaining notes are on the crystal's structure and ground state.", "The magnetic order is undecided, since the lowest states are too close to rank with confidence."]}, "run_times": {"this_property": ["r²SCAN+U single point, 16 runs (spin-polarised): from 32 s (35 atoms, 45 k-points) to 1.8 min (70 atoms, 3×3×3 k-mesh) on 16 vCPUs (AMD EPYC), summing to 17 min.", "UppASD, classical Heisenberg Monte Carlo temperature scan with the model's ground state (3 spins and 7 couplings per cell, supercells of some thousands of spins): 36 s on 16 vCPUs (AMD EPYC).", "Together these used 4.7 vCPU-hours."]}}